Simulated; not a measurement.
{"formula": "Tl3NdPm2S6", "space_group": "C2/m", "property": "orbital make-up of the electronic states", "method": {"name": "r²SCAN+rVV10, with Löwdin's projections of the states", "program": "our DFT code", "known_error": "In our tests on 61 crystals, our DFT code and VASP agreed within 0.05 eV on a centre and 1 point on a share nine times in ten, but another choice of orbitals often changes a share by 10 to 60% of itself, and typically moves a centre by 0.1 eV, or by 0.3 for an early metal's d and 0.7 for a metal's p."}, "notes": ["Our DFT code projects the states on free atoms' orbitals, made orthogonal by Löwdin's method, and our own script averages over energy, so counts and shares are approximate.", "A shell's centre is the mean energy of the middle 80% of its filled states, over all its element's atoms, and its marks are the means around their 10% and 90% points. Its count includes its share of the bonds, so a formally empty shell has one too.", "Energies are from the valence-band top, and states are counted down to −17 eV. A shell may have gaps between its marks, so its centre is a mean and needn't be a level. Weight in a distant band can pull a mark far out, and the centre too.", "The shares of the highest filled and the lowest empty state are means over any states that are degenerate with them. Those within 0.3 eV can differ, since a flatter band nearby can outweigh that state.", "The rest of the states lies in shells that aren't named, such as most elements' outer s, or in no orbital, as between the atoms. Most metals' empty p shells aren't projected on, so their neighbours' counts and shares take in part of that weight.", "The d shells of Nd and Pm are wide enough to take in part of the neighbours' states, so their weight in the filled states can be too high.", "These states are calculated without spin–orbit coupling, which would split Tl 6p.", "The remaining notes are on the crystal's structure and ground state.", "Nd and Pm are calculated as trivalent, with their 4f electrons held in the core, so those moments and levels are left out. Their PAW files are pslibrary's, regenerated with an added f projector that was set by agreement with VASP.", "The gap in r²SCAN+rVV10 is typically 20 to 30% too narrow, by our tests.", "The ground state's values with spin–orbit coupling are our DFT code's without it, plus the changes that VASP finds in r²SCAN, since our DFT code can't add it with our PAW files that hold 4f electrons in the core."], "structure": {"cell": {"a": 7.141, "b": 12.369, "c": 7.805, "beta": 107.76}, "sites": [["Tl", "2a", 0, 0, 0], ["Tl", "4g", 0, 0.3336, 0], ["Nd", "2d", 0, 0.5, 0.5], ["Pm", "4h", 0, 0.1667, 0.5], ["S", "4i", 0.2335, 0, 0.7061], ["S", "8j", 0.2366, 0.3324, 0.7067]], "relaxed_in": "r²SCAN+rVV10", "starting_structure": "a calculated one from the Alexandria database"}, "values": {"filled_shells": {"Tl 6s": {"electrons_per_atom": 1.9, "centre_eV": -4.48, "lower_mark_eV": -5.9, "upper_mark_eV": -1.2}, "Tl 6p": {"electrons_per_atom": 0.9, "centre_eV": null, "lower_mark_eV": null, "upper_mark_eV": -2.1}, "Nd 5d": {"electrons_per_atom": 1.8, "centre_eV": null, "lower_mark_eV": null, "upper_mark_eV": -1.6}, "Pm 5d": {"electrons_per_atom": 1.8, "centre_eV": null, "lower_mark_eV": null, "upper_mark_eV": -1.6}, "S 3p": {"electrons_per_atom": 4.7, "centre_eV": -2.43, "lower_mark_eV": -3.9, "upper_mark_eV": -1.3}}, "shares_within_0.3_eV_of_the_valence_band_top_percent": {"S 3p": 75, "Tl 6s": 20, "Pm 5d": 1, "Tl 6p": 1, "the rest": 2}, "shares_within_0.3_eV_of_the_conduction_band_bottom_percent": {"Pm 5d": 49, "Nd 5d": 27, "S 3p": 13, "Tl 6p": 2, "the rest": 9}, "shares_of_the_highest_filled_state_percent": {"S 3p": 77, "Tl 6s": 21, "the rest": 2}, "shares_of_the_lowest_empty_state_percent": {"Pm 5d": 50, "Nd 5d": 27, "S 3p": 12, "the rest": 10}}, "ground_state": {"method": "r²SCAN+rVV10", "program": "our DFT code", "energy_above_hull_meV_per_atom": 0, "magnetic_order_without_4f_moments": "none"}, "notes_on_the_results": {"notes": ["Part of Tl 6p lies far down, among the s bands, which pull its lower mark down to −12.3 eV, and can pull its centre too, which comes out at −4.65 eV, so neither is given as a value.", "Part of Nd 5d lies far down, among the s bands, which pull its lower mark down to −11.5 eV, and can pull its centre too, which comes out at −3.63 eV, so neither is given as a value.", "Part of Pm 5d lies far down, among the s bands, which pull its lower mark down to −11.6 eV, and can pull its centre too, which comes out at −3.64 eV, so neither is given as a value."]}, "run_times": {"this_property": ["Our DFT code, r²SCAN+rVV10 single point with density of states (12 atoms, 100 k-points, 800-point k-mesh for the density of states): 64 s on 16 vCPUs (Intel Xeon)."]}}